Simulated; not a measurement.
{"property": "adsorption energy", "adsorbate": "Ti(OiPr)4", "adsorbate_name": "tetraisopropoxotitanium", "adsorbate_formula": "C12H28O4Ti", "surface": "bare monoclinic ZrO₂(-111)", "series": ["Adsorption of compounds of Ti on bare monoclinic ZrO₂(-111), changing the ligands", "Adsorption of Ti(OiPr)4 on bare oxides, changing the oxide", "Adsorption of Ti(OiPr)4 on monoclinic ZrO₂(-111), changing how the surface is ended"], "definition": "The energy of the slab with one adsorbate, less those of the relaxed clean slab and the free adsorbate, so that a negative one means binding. It has no zero-point, thermal or spin–orbit term.", "method": "Plane-wave PAW DFT in our DFT code, with a dipole correction and Gaussian smearing of 0.01 eV, extrapolated to none. r²SCAN+rVV10 relaxed the slabs at a cutoff of 570 eV with the Γ point. rev-vdW-DF2, RPBE-D3, HSE06-D3 and ωB97M-V are self-consistent single points on those structures, at 510 eV (570 for ωB97M-V). D3 is the dftd3 library's, with zero damping for RPBE and Becke–Johnson damping for HSE06. VASP 6.6.1 repeated the main single points at 600 eV, from two starts of the spins and with a free moment. The free adsorbate is in a box, at Γ, relaxed from a conformer that the learned potential OrbMol chose. Our DFT code's cutoffs are the middle of a smooth edge, and its single points have its search for lower electronic states. The slab's runs have no spin, and that with the adsorbate was tested for a magnetic state.", "slab": "The slab was cut from the bulk crystal, with 3 trilayers, of which the lowest is held. Its back is bare and relaxed. Its pattern was then repeated in a wider cell. Its cell has 96 O and 48 Zr, and one adsorbate on one side, which is 0.56 per nm².", "search": "The learned potential PET-MAD with D3 and another learned potential proposed poses from 240 starts and 48 further moves. DFT took a few steps in 12 trials, and went on to relax 4. The search was for the whole molecule, and didn't look for its reactions, whose products may lie much lower. Starts were put in contact, so a barrier may lie between the gas and a structure here.", "known_errors": "Against 25 measured energies of small molecules on bare MgO, TiO₂ and ZnO, r²SCAN+rVV10 passed our check. It missed them by 0.12 eV on average (20% of their mean), always binding too strongly, and changes between like cases by 0.08 eV (23%). The other methods' errors in the energies were 9% in rev-vdW-DF2, 17% in RPBE-D3, 24% in HSE06-D3 and 19% in ωB97M-V. None of those adsorbates had Ti, so this case counts as unchecked. In 76 adsorptions of molecules on silicon and, less often, its oxide and nitride, mostly weak ones, the mean differences from our values corrected to CCSD(T) were 8% (0.05 eV) for r²SCAN+rVV10, 10% for rev-vdW-DF2, 12% for ωB97M-V, 15% for RPBE-D3 and 17% for HSE06-D3. In 70 random cases, two searches that were at least as thorough as this one differed by over 0.05 eV in five (by up to 1.2 eV, or about 50%), and in a sixth only one of them found a minimum with the molecule whole. So a lower structure is missed in a few per cent or more. In 25 cases, 1.3 to 2 times the area moved the energy by 0.02 eV on average (1%), and 0.19 at most. In 27 cases on nine crystalline faces, a slab half as thick again moved it by 0.01 eV on average (1%) and 0.08 at most, but on rutile TiO₂(110) the thickness moved it by up to 0.3 eV (12%).", "adsorption_energy_eV": {"r²SCAN+rVV10": -3.76, "rev-vdW-DF2": -3.15, "RPBE-D3": -2.89, "HSE06-D3": -4.03, "ωB97M-V": -4.0, "r²SCAN+rVV10 in VASP": -3.76}, "agreement": "The 5 functionals agree on the sign. They span 1.14 eV, or 30% of r²SCAN+rVV10's value.", "lower_product_from_another_start": {"about": "So in r²SCAN+rVV10 the whole adsorbate is at best metastable. The barrier to this wasn't calculated and may be high, and other products may lie lower.", "binding": "It is split into C9H21O3Ti (bonded to the surface's O and Zr) and C3H7O (bonded to the surface's Zr). Within the adsorbate 1 Ti–O bond opened.", "energy_from_the_same_zero_eV": {"r²SCAN+rVV10": -3.78, "rev-vdW-DF2": -3.18, "RPBE-D3": -2.91, "HSE06-D3": -4.14, "ωB97M-V": -4.05}}, "log10_of_the_desorption_rate_per_s": {"about": "Only an estimate, which takes the binding energy for the barrier. Its prefactor of 1e16 per second is assumed, and could be off by two or three powers of ten. Each 0.1 eV of error in the energy is about another, and r²SCAN+rVV10 mostly binds too strongly, so the true rate is probably higher, and may lie outside the range. A reaction may come first.", "150 °C": {"r²SCAN+rVV10": -29, "range_over_the_functionals": [-32, -18]}, "300 °C": {"r²SCAN+rVV10": -17, "range_over_the_functionals": [-19, -9]}}, "in_r²SCAN+rVV10": {"geometry": {"about": "A bond here is a distance within 0.4 Å of the sum of two covalent radii, or 0.3 Å with H.", "binding": "Its Ti is bonded to 1 O of the surface; 3 of its O are each bonded to 1 Zr of the surface.", "bonds_to_the_surface": {"adsorbate Ti (which had bonds to 4 O) to surface O (which had bonds to 3 Zr)": {"ang": [1.96], "bond_index_ICOBI": [0.58]}, "adsorbate O (which had bonds to 1 C and 1 Ti) to surface Zr (which had bonds to 6 O)": {"ang": [2.26, 2.31, 2.31], "bond_index_ICOBI": [0.39, 0.3, 0.33]}}, "height_of_its_lowest_O_over_the_outermost_O_ang": 0.92, "its_most_changed_bonds_free_and_adsorbed_ang": {"Ti–O": [[1.801, 1.949], [1.814, 1.939], [1.806, 1.869], [1.796, 1.81]], "C–O": [[1.413, 1.447], [1.413, 1.447], [1.412, 1.439], [1.41, 1.419]]}, "largest_move_in_the_slab_but_for_H_ang": {"O": 0.29}, "shortest_distance_to_its_periodic_images_ang": 4.41}, "parts_of_the_energy_eV": {"straining_the_slab": 0.54, "straining_the_adsorbate": 1.17, "between_its_periodic_images_without_the_slab": 0.0, "joining_the_two_in_those_shapes": -5.47}, "rVV10's_term_within_the_whole_eV": -1.13, "bader_charges_e": {"net_on_the_adsorbate's_atoms": -0.04, "at_its_closest_bonds_before_and_after": {"adsorbate Ti (which had bonds to 4 O)": [2.27, 2.3], "surface O (which had bonds to 3 Zr)": [-1.36, -1.32], "adsorbate O (which had bonds to 1 C and 1 Ti)": [-1.16, -1.2], "surface Zr (which had bonds to 6 O)": [2.65, 2.68]}}, "dipole_of_the_free_adsorbate_debye": 1.78, "shift_of_the_vacuum_level_on_adsorption_eV": -1.19, "other_relaxed_structures": [{"binding": "Its Ti is bonded to 1 O of the surface; 3 of its O are each bonded to 1 Zr of the surface.", "closest_bonds": ["adsorbate Ti (which had bonds to 4 O) to surface O (which had bonds to 3 Zr), 1.98 Å", "adsorbate O (which had bonds to 1 C and 1 Ti) to surface Zr (which had bonds to 6 O), 2.27 Å"], "energy_from_the_same_zero_eV": -3.69}], "structure": {"about": "In Å, from the slab's nearest atom, with z along the outward normal.", "cell_ang": [[14.652, 0.0, 0.0], [-6.001, 12.108, 0.0], [0.0, 0.0, 33.0]], "adsorbate": ["Ti -0.16 0.12 1.95", "C -0.01 -1.23 5.80", "C -0.79 -0.13 5.10", "C -0.61 1.19 5.84", "O -0.43 0.02 3.74", "H -0.25 -2.22 5.40", "H 1.06 -1.07 5.71", "H -0.26 -1.23 6.86", "H -1.86 -0.40 5.12", "H 0.45 1.47 5.87", "H -1.17 2.00 5.36", "H -0.97 1.09 6.87", "C -1.16 -3.40 3.18", "C 0.13 -2.76 2.72", "C 1.16 -3.80 2.29", "O -0.13 -1.81 1.67", "H -1.89 -2.64 3.47", "H -1.59 -4.00 2.38", "H -0.98 -4.06 4.03", "H 0.58 -2.19 3.54", "H 2.02 -3.31 1.82", "H 1.52 -4.34 3.17", "H 0.71 -4.54 1.62", "C 2.88 0.56 3.62", "C 2.43 1.68 2.70", "C 2.01 2.94 3.42", "O 1.34 1.22 1.86", "H 3.77 0.87 4.17", "H 2.10 0.31 4.33", "H 3.13 -0.32 3.02", "H 3.25 1.91 2.01", "H 1.22 2.73 4.14", "H 1.65 3.68 2.70", "H 2.86 3.36 3.96", "C -1.69 3.26 2.81", "C -2.49 2.14 2.19", "C -3.34 1.34 3.16", "O -1.63 1.27 1.42", "H -2.35 3.91 3.39", "H -1.19 3.86 2.05", "H -0.93 2.85 3.48", "H -3.19 2.56 1.45", "H -4.14 1.98 3.54", "H -3.79 0.49 2.64", "H -2.76 0.99 4.00"], "nearest_atoms_of_the_slab": ["O 0.00 0.00 0.00", "Zr -1.52 1.38 -0.84", "O -3.50 1.88 -0.70", "Zr 2.03 1.11 -0.34", "Zr -0.59 -2.11 -0.57", "O -0.42 -4.22 -0.50", "O -4.48 -0.43 0.50", "O 3.96 1.88 -0.40", "O -0.17 5.57 0.49", "O 2.92 -0.51 0.48", "Zr -3.61 4.04 -0.72", "O 1.46 -2.59 -0.73", "Zr 1.54 -4.70 -0.96", "O -5.41 3.31 0.08", "O 1.97 3.36 0.02", "O -2.46 -2.83 0.05", "O -1.58 3.51 -0.65", "Zr -2.41 -5.00 -0.42", "O -1.50 -6.51 0.50", "O 2.94 -5.99 -0.05", "Zr -5.40 1.07 -0.44", "Zr 0.35 4.31 -0.95", "O -2.09 -0.61 -1.38", "O 4.93 -2.77 0.04", "Zr 3.35 -1.74 -0.98", "Zr 3.77 4.06 -0.69", "O 0.36 2.08 -1.57", "O 0.87 -6.65 -1.47"]}}, "orbital_levels_from_the_vacuum_eV": {"about": "A thin slab's edges differ from a thick crystal's, and may be those of either face. An empty level within 1.2 eV of the vacuum is left out.", "r²SCAN+rVV10": {"clean_slab_over_the_whole_zone": {"highest_filled": -6.85, "lowest_empty": -2.73}, "free_adsorbate": {"highest_filled": -6.15, "lowest_empty": -1.46}, "with_the_adsorbate_on_the_mesh": {"highest_filled": -5.66, "lowest_empty": -2.34, "shares_of_those_on_the_adsorbate": [0.0, 0.93]}}, "HSE06": {"clean_slab_over_the_whole_zone": {"highest_filled": -7.54, "lowest_empty": -2.34}, "free_adsorbate": {"highest_filled": -6.95}, "with_the_adsorbate_on_the_mesh": {"highest_filled": -6.37, "lowest_empty": -1.86, "shares_of_those_on_the_adsorbate": [0.0, 0.92]}}}, "runs_below": "They are those on the slab with its adsorbate, and any that ran out of memory. The references' had like inputs, and are left out with their warnings. The first steps were stopped after six on purpose, which our DFT code can call a failure.", "run_times": ["relaxations with a learned potential, and not DFT (189 atoms): 72 s on one shared H100.", "search for poses with the learned potential PET-MAD-S 1.6.0 and D3 (189 atoms): 4,361 s on 16 vCPUs (AMD EPYC).", "r²SCAN+rVV10 first steps from several poses in our DFT code, 4 runs (189 atoms): 508 to 1,060 s each on 8 vCPUs (AMD EPYC).", "r²SCAN+rVV10 relaxation in our DFT code, 4 runs (189 atoms): 552 to 1,474 s each on 8 vCPUs (AMD EPYC).", "r²SCAN+rVV10 single point in our DFT code, 3 runs (189 atoms): 216 to 696 s each on 16 vCPUs (AMD EPYC, Intel Xeon).", "run in our DFT code that needed more memory: 387 s on 8 vCPUs (AMD EPYC).", "rev-vdW-DF2 and RPBE single points in our DFT code, 2 runs (189 atoms): 69 to 290 s each on 8 vCPUs (AMD EPYC, Intel Xeon).", "HSE06 single point in our DFT code, 2 runs (189 atoms): 20 s each on one H200.", "ωB97M-V single point in our DFT code, 2 runs (189 atoms): 47 to 55 s each on one H200."]}